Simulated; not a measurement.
{"formula": "KTl2TmCl6", "space_group": "R-3", "property": "effective masses", "method": {"name": "r²SCAN+rVV10 without spin–orbit coupling or phonons, as the bare bands' conductivity masses, averaged over each edge's carriers at 300 K", "program": "Our DFT code and BoltzTraP2 26.3.1"}, "notes": ["A carrier's mass is the harmonic mean over directions.", "The distance to the next band is the least at one k-point, among the states within 0.1 eV of the edge.", "Spin–orbit coupling on its heavy atoms can change the masses markedly.", "Real 4f levels, which are left out, can lie within the gap, and then take the place of a band edge.", "Coordinates of k are in the reciprocal axes of the conventional cell.", "The remaining notes are on the crystal's structure and ground state.", "Tm is calculated as trivalent, with its 4f electrons held in the core, so their moment and levels are left out. Its PAW file is pslibrary's, regenerated with an added f projector that was set by agreement with VASP.", "Tm's empty 4f level may really lie below the conduction band, and narrow the gap.", "The gap in r²SCAN+rVV10 is usually too narrow, unless a real 4f level lies inside it.", "With spin–orbit coupling a gap in r²SCAN+rVV10 is usually too narrow, so it needn't be nearer the real one than the gap without.", "The ground state's values with spin–orbit coupling are our DFT code's without it, plus the changes that VASP finds in r²SCAN, since our DFT code can't add it with our PAW files that hold 4f electrons in the core."], "caution": "Some of these results are doubtful; see the notes after them.", "structure": {"cell": {"a": 7.884, "c": 17.158}, "sites": [["K", "3a", 0, 0, 0], ["Tl", "6c", 0, 0, 0.2641], ["Tm", "3b", 0, 0, 0.5], ["Cl", "18f", 0.0454, 0.286, 0.5879]], "relaxed_in": "r²SCAN+rVV10", "starting_structure": "a calculated one from the Alexandria database"}, "values": {"electron_mass_mₑ": 0.81, "electron_masses_by_direction_mₑ": {"in the ab plane": 1.1, "along c": 0.55}, "electron_density_of_states_mass_mₑ": 0.81, "effective_density_of_conduction_states_at_300_K_per_cm3": 1.8e+19, "conduction_bottom_at": "zone-boundary point k = (0, 0, 1.5)", "distance_to_the_next_conduction_band_eV": 0.66, "hole_mass_mₑ": 3.8, "hole_masses_by_direction_mₑ": {"in the ab plane": 3.2, "along c": 6.1}, "hole_density_of_states_mass_mₑ": 4.3, "effective_density_of_valence_states_at_300_K_per_cm3": 2.2e+20, "valence_top_at": "zone-boundary point k = (0, 0, 1.5)", "distance_to_the_next_valence_band_eV": 0.06}, "ground_state": {"method": "r²SCAN+rVV10", "program": "our DFT code", "energy_above_hull_meV_per_atom": 17, "magnetic_order_without_4f_moments": "none"}, "notes_on_the_results": {"notes": ["The remaining notes are on the crystal's structure and ground state.", "The crystal's relaxation moved far from the starting structure.", "The crystal's relaxation began in space group R3 with 10 atoms in the primitive cell, and ended within 0.03 Å of the higher symmetry of space group R-3.", "The ground state's band edges weren't searched for again with spin–orbit coupling, so its gap with that may be too wide."], "on_the_method": {"known_error": "We have no test on bands as narrow as its holes', whose masses depend strongly on the functional, and whose real carriers often hop as small polarons."}}, "run_times": {"this_property": ["Our DFT code, r²SCAN+rVV10 single point with band energies (10 atoms, 50 k-points, bands at 30 k-points): 20 s on 4 vCPUs (Intel Xeon).", "Our DFT code, r²SCAN+rVV10 single point with band energies, 4 runs (10 atoms, 50 k-points): from 14 s (bands at 181 k-points) to 20 s (bands at 320 k-points) on 16 vCPUs (Intel Xeon), summing to 71 s.", "BoltzTraP2, band interpolation and Boltzmann transport (10 atoms, 3 bands, 399 irreducible k-points): 7 s on 4 vCPUs (Intel Xeon).", "Together these used 21 vCPU-minutes."]}}